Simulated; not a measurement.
{"formula": "Mn4Fe2Sb3", "space_group": "P-4m2", "property": "orbital make-up of the electronic states", "method": {"name": "r²SCAN, with Löwdin's projections of the states", "program": "our DFT code", "known_error": "In our tests on 61 crystals, our DFT code and VASP agreed within 0.05 eV on a centre and 1 point on a share nine times in ten, but another choice of orbitals often changes a share by 10 to 60% of itself, and typically moves a centre by 0.1 eV, or by 0.3 for an early metal's d and 0.7 for a metal's p."}, "notes": ["Our DFT code projects the states on free atoms' orbitals, made orthogonal by Löwdin's method, and our own script averages over energy, so counts and shares are approximate.", "A shell's centre is the mean energy of the middle 80% of its filled states, over all its element's atoms, and its marks are the means around their 10% and 90% points. Its count includes its share of the bonds, so a formally empty shell has one too.", "Energies are from the Fermi level, and states are counted down to −12 eV, or −17 for Sb 5s and Sb 5p. A shell may have gaps between its marks, so its centre is a mean and needn't be a level. Weight in a distant band can pull a mark far out, and the centre too.", "Densities of states are of both spins, and are converged to about 5%, except beside narrow peaks and in dips. Those at the Fermi level are averaged over about 0.1 eV, so beside a steep edge they take in its tail.", "The rest of the states lies in shells that aren't named, such as most elements' outer s, or in no orbital, as between the atoms. Most metals' empty p shells aren't projected on, so their neighbours' counts and shares take in part of that weight.", "These states are calculated without spin–orbit coupling, which would split Sb 5p.", "The remaining notes are on the crystal's structure and ground state.", "r²SCAN puts the magnetic metals Cr, Fe and Co too low in energy beside many of their compounds, so one that has been made can seem unstable, most of all where that element is among its competing phases.", "In square sheets of Fe in tetrahedra, r²SCAN gives moments that are too large, and often a gap. Real crystals with such sheets are mostly metals, with smaller moments or, as in FeSe and LiFeAs, no magnetic order.", "r²SCAN can give a metal moments that are too large, or that the real one lacks, and can choose the wrong order.", "r²SCAN's large moments on Mn made several metals' volumes over 5% too large in our tests."], "caution": "The crystal's structure or ground state is in some doubt; see the notes after the results.", "values": {"filled_shells": {"Mn 3d": {"electrons_per_atom": 5.6, "centre_eV": -3.59, "lower_mark_eV": -5.0, "upper_mark_eV": -1.5}, "Fe 3d": {"electrons_per_atom": 6.9, "centre_eV": -2.63, "lower_mark_eV": -4.5, "upper_mark_eV": -0.8}, "Sb 5s": {"electrons_per_atom": 1.7, "centre_eV": -10.41, "lower_mark_eV": -11.5, "upper_mark_eV": -5.6}, "Sb 5p": {"electrons_per_atom": 4.1, "centre_eV": -3.92, "lower_mark_eV": -6.3, "upper_mark_eV": -1.2}}, "states_at_the_fermi_level_per_eV_per_atom": 0.27, "mean_states_per_eV_per_atom_in_ranges_from_the_fermi_level": {"−1.5 to 0 eV": 0.64, "−0.3 to 0 eV": 0.3, "0 to 0.3 eV": 0.19, "0 to 1.5 eV": 0.97}, "shares_at_the_fermi_level_percent": {"Mn 3d": 38, "Fe 3d": 34, "Sb 5p": 17, "Sb 5s": 1, "the rest": 11}, "states_at_the_fermi_level_per_eV_per_atom_of_its_element": {"Mn 3d": 0.23, "Fe 3d": 0.41, "Sb 5s": 0.005, "Sb 5p": 0.14}}, "structure": {"cell": {"a": 4.028, "c": 19.817}, "sites": [["Mn", "2e", 0, 0, 0.3327], ["Mn", "2g", 0, 0.5, 0.0985], ["Mn", "2g", 0, 0.5, 0.4325], ["Mn", "2g", 0, 0.5, 0.7672], ["Fe", "1a", 0, 0, 0], ["Fe", "1b", 0.5, 0.5, 0], ["Fe", "2f", 0.5, 0.5, 0.3327], ["Sb", "2g", 0, 0.5, 0.2388], ["Sb", "2g", 0, 0.5, 0.5735], ["Sb", "2g", 0, 0.5, 0.9089]], "relaxed_in": "r²SCAN", "starting_structure": "a calculated one from the Alexandria database"}, "ground_state": {"method": "r²SCAN", "program": "our DFT code", "energy_above_hull_meV_per_atom": 59, "magnetic_order": "antiferromagnetic", "kind_of_order_is_decided_in_this_method": false}, "notes_on_the_results": {"notes": ["Within 1.5 eV of the Fermi level the density of states, per eV and atom and averaged over about 0.1 eV, is highest (1.73) at the upper end of that range. Within 1.5 eV of the Fermi level it is lowest (0.15) at +0.25 eV.", "The remaining notes are on the crystal's structure and ground state.", "The magnetic order is undecided, since the lowest states are too close to rank with confidence."]}, "run_times": {"this_property": ["Our DFT code, r²SCAN single point with density of states (36 atoms, 243 k-points, 768-point k-mesh for the density of states, spin-polarised): 14 min on 16 vCPUs (Intel Xeon)."]}}